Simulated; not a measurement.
{"formula": "Mn5Ge3", "space_group": "P6_3/mcm", "property": "vacancy", "of": {"defect": "Mn vacancy", "site": ["Mn", "4d", "1/3", "2/3", 0], "charge": 0}, "method": {"name": "r²SCAN supercell, relaxed in a fixed cell", "program": "dft", "known_error": "In 25 pure metals the vacancy's energy was 0.3 eV from the measured one on average and up to 1.1 eV off; no alloy or metallic compound was checked, and of magnetic compounds only two oxides, whose O vacancies were 0.3 and 0.9 eV too high."}, "notes": ["It is in a ferromagnetic supercell of 96 atoms that repeats every 10.0 Å.", "In the compound the chemical potential of Mn is at most its element's, and wherever it is lower, the vacancy costs less by as much.", "An element's sites are numbered in the order in which the structure lists them.", "The remaining notes are on the crystal's structure and ground state.", "r²SCAN can give a metal moments that are too large, or that the real one lacks, and can choose the wrong order.", "r²SCAN's large moments on Mn made several metals' volumes over 5% too large in our tests."], "values": {"formation_energy_with_its_atom_put_in_its_element_eV": 0.75, "the_same_with_no_atom_moved_eV": 0.89, "element_as": "antiferromagnetic δ-Mn (space group Im-3m, lower in r²SCAN than its usual form)", "change_of_net_moment_muB": -1.7}, "structure": {"cell": {"a": 7.19, "c": 5.002}, "sites": [["Mn", "4d", "1/3", "2/3", 0], ["Mn", "6g", 0.2413, 0, 0.25], ["Ge", "6g", 0.6052, 0, 0.25]], "relaxed_in": "r²SCAN", "starting_structure": "a calculated one from the Materials Project"}, "ground_state": {"method": "r²SCAN", "program": "dft", "energy_above_hull_meV_per_atom": 0, "magnetic_order": "ferromagnetic"}, "notes_on_the_results": {"notes": ["Of the sites that DFT relaxed, the cheapest is Mn1.", "Relaxing moves the nearest atoms: 2 Mn by 0.09 Å inwards on average; 6 Ge by 0.05 Å inwards on average.", "A learned potential (PET-OMat) gave DFT its first guesses, and found no other low minimum by pushing the atoms around this vacancy. Also relaxed: Mn2, 0.46 eV higher (its largest move is Ge's 0.19 Å)."]}, "run_times": {"this_property": ["The learned potential PET-OMat, relaxations of a supercell with a vacancy (95 atoms, 2 defect positions): 39 s on 16 vCPUs (Intel Xeon).", "r²SCAN relaxation in a fixed cell, 3 runs (3×3×3 k-mesh, spin-polarised, 4 steps): from 4.8 min (96 atoms) to 5.9 min (95 atoms) on 16 vCPUs (AMD EPYC), summing to 16 min.", "r²SCAN single point, 4 runs (spin-polarised): from 31 s (16 atoms, 900 k-points) to 9.3 min (95 atoms, 150 k-points) on 16 vCPUs (AMD EPYC), summing to 18 min.", "r²SCAN single point (16 atoms, 162 k-points, spin-polarised): 26 s on 4 vCPUs (AMD EPYC).", "Together these used 9.1 vCPU-hours.", "Its runs, timed or not, include those on the perfect crystal, but not any shared ones behind its element's energy."]}}